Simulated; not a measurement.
{"material": "amorphous Ga₀.₉Y₀.₁O₀.₉₁N₀.₃₉ on monolayer WSe₂", "family": "amorphous insulators on monolayer channels", "design": {"channel": "WSe2", "host": "Ga", "guest": "Y", "share": 0.1, "nitrogen": 0.3}, "what": "one periodic stack of amorphous Ga₀.₉Y₀.₁O₀.₉₁N₀.₃₉ and monolayer WSe₂, with two interfaces", "formula": "Ga58W12Y6H8N26O61Se24", "method": "A stack is periodic, with one perfect trigonal prismatic sheet of 12 formula units between the two faces of a film of the insulator. The film was melted and quenched alone by the learned potential PET-MAD, with every mass set to 25 u, and four hydrogens on each face, which extra anions balance (two H₂O in an oxide). Restraints kept it within 21 Å, the anions apart, and each hydrogen on an anion near its face. That potential, with D3's dispersion, laid the sheet on the film and set the stack's height. Then r²SCAN+rVV10 relaxed its atoms for up to about eight steps at Γ, and r²SCAN at one other k-point lined up the sheet and the film's middle by the potentials at their atoms. The insulator's edges are medians over 6 cells of the glass alone, which PET-MAD quenched and r²SCAN relaxed. They are from PBE0 with 1/ε∞ of exact exchange, in one snapshot of PET-MAD's zero-point and 300 K vibrations. The sheet is cut from the 2H crystal, as r²SCAN+rVV10 relaxes that. Its edges are the free sheet's in HSE06, each moved as spin–orbit coupling moves r²SCAN's. The code is our DFT code, but for the crystal, the spin–orbit shifts and the glass's ε∞, which are VASP's.", "check_against_measurements": {"summary": "This method failed its check, against 20 barriers for holes by photoemission on MoS₂ and WS₂ of one or more layers. A change of insulator was 1.31 eV off (root mean square), where 0.5 was allowed and predicting no change gives 1.28. The values were 1.0 eV off, and the worst, one each of TiO₂ and ZnO, 2.5 eV. Three changes of channel on silica were 0.95 eV off, against 0.57. Six conduction edges by internal photoemission were from 0.4 eV too low to 1.4 eV too high. These figures are from before hydrogen was tethered to the anions in the melt. The channel's gap, which the barrier for electrons subtracts, is unchecked, as are the density, the permittivity and the bonds.", "properties": {}}, "caveats": ["The barriers rest on the dipoles of the film's faces, which the potential and the assumed amount of hydrogen set, and the standard errors leave that out. The potential feels no long-range field, and nothing keeps a film unpolarised. So a stack's barriers are for the film's middle, between faces whose own can differ by 2 eV. An insulator that is grown on a sheet may meet it quite differently, and its screening of the sheet's gap isn't included.", "A stack has a gap if r²SCAN gives it over 0.3 eV at its one k-point. The others are averaged in, and the mean is unsound if they are the majority.", "By our own rule, a cell is partly crystallised if its cations' strongest Bragg peak is over half a perfect crystal's. Glassy ones have 0.15 to 0.4 of it, and some lie between.", "The hybrid's gaps of these glasses can miss those of real films by about 2 eV either way. Silica's is 9.9 eV against a measured 8.9 (Afanas'ev and Stesmans, 2000).", "The quick quench leaves defects in some films, such as molecules of water, or silicon with under four anions."], "this_stack": {"electron_barrier_ev": -0.13, "hole_barrier_ev": 1.9, "r2scan_gap_at_one_k_point_ev": 1.339}, "mean_of_all_stacks": {"electron_barrier_ev": -0.266, "hole_barrier_ev": 2.03, "percent_with_a_gap": 93.75}, "partly_crystallised": false, "strongest_bragg_peak_of_the_cations": 0.22, "closest_pair_across_without_hydrogen": {"atoms": "Se–O", "angstrom": 2.75}, "hydrogens_on_no_anion": 0, "oxygens_with_two_or_more_hydrogens": 0, "quench_ps": 15.3, "structure_from_learned_potential": {"lattice_angstrom": [[11.424, 0.0, 0.0], [-5.712, 9.894, 0.0], [0.0, 0.0, 25.979]], "sites_fractional": [["W", 0.1719, 0.668, 0.0668], ["Se", 0.8412, 0.3363, 0.0016], ["Se", 0.8395, 0.3377, 0.1297], ["W", 0.3411, 0.0039, 0.0663], ["Se", 0.0083, 0.6698, 0.0016], ["Se", 0.0054, 0.6696, 0.13], ["W", 0.1745, 0.1707, 0.0663], ["Se", 0.8429, 0.8398, 0.0009], ["Se", 0.8401, 0.8362, 0.1294], ["W", 0.3403, 0.5034, 0.0662], ["Se", 0.0071, 0.1703, 0.0028], ["Se", 0.0072, 0.1695, 0.1306], ["W", 0.5081, 0.8367, 0.0661], ["Se", 0.1719, 0.501, 0.0029], ["Se", 0.1734, 0.5024, 0.1308], ["W", 0.5076, 0.3377, 0.0652], ["Se", 0.1758, 0.0045, 0.0026], ["Se", 0.1734, 0.0029, 0.1301], ["W", 0.6743, 0.6738, 0.0639], ["Se", 0.3411, 0.3371, 0.0022], ["Se", 0.342, 0.3375, 0.13], ["W", 0.8404, 0.0036, 0.0661], ["Se", 0.5052, 0.6702, 0.0011], ["Se", 0.5083, 0.6703, 0.1296], ["W", 0.6741, 0.1702, 0.0656], ["Se", 0.3391, 0.8347, 0.004], ["Se", 0.3406, 0.8363, 0.1305], ["W", 0.8413, 0.5044, 0.0651], ["Se", 0.5074, 0.1698, 0.0017], ["Se", 0.5082, 0.1717, 0.1295], ["W", 0.0072, 0.8365, 0.0656], ["Se", 0.6742, 0.5042, 0.0006], ["Se", 0.6746, 0.5091, 0.1265], ["W", 0.0064, 0.3359, 0.0668], ["Se", 0.6741, 0.0034, 0.0018], ["Se", 0.6742, 0.0042, 0.13], ["Ga", 0.907, 0.6023, 0.6641], ["O", 0.954, 0.4594, 0.4997], ["Ga", 0.9857, 0.8848, 0.6545], ["O", 0.5755, 0.8368, 0.2773], ["O", 0.8221, 0.3147, 0.7526], ["Ga", 0.8311, 0.6994, 0.7695], ["O", 0.1904, 0.2938, 0.9051], ["O", 0.1052, 0.2652, 0.2981], ["O", 0.9327, 0.6473, 0.3495], ["Ga", 0.9371, 0.4885, 0.7774], ["N", 0.1773, 0.2041, 0.7946], ["Ga", 0.0211, 0.0695, 0.4584], ["O", 0.733, 0.7678, 0.3532], ["Ga", 0.2367, 0.3542, 0.7485], ["O", 0.6528, 0.1341, 0.4489], ["N", 0.6619, 0.3137, 0.8509], ["O", 0.376, 0.3611, 0.7055], ["Ga", 0.1072, 0.7648, 0.8199], ["O", 0.9145, 0.2283, 0.6265], ["Ga", 0.4307, 0.5548, 0.3942], ["Ga", 0.6757, 0.2716, 0.7126], ["O", 0.7483, 0.7549, 0.5621], ["N", 0.4064, 0.702, 0.3643], ["N", 0.6335, 0.1154, 0.6678], ["Ga", 0.2155, 0.653, 0.3666], ["Ga", 0.0138, 0.3957, 0.6633], ["N", 0.3202, 0.5357, 0.7729], ["Ga", 0.7884, 0.4176, 0.5265], ["O", 0.1746, 0.8232, 0.8921], ["O", 0.4182, 0.188, 0.4002], ["Ga", 0.0114, 0.6087, 0.2885], ["N", 0.4204, 0.82, 0.4709], ["Ga", 0.4498, 0.7494, 0.6183], ["O", 0.8948, 0.3361, 0.3937], ["O", 0.8109, 0.6174, 0.472], ["Ga", 0.453, 0.0423, 0.6468], ["O", 0.7146, 0.2856, 0.5749], ["O", 0.9938, 0.7475, 0.2578], ["Y", 0.9409, 0.2216, 0.7755], ["Ga", 0.6058, 0.9779, 0.493], ["O", 0.4782, 0.977, 0.8938], ["Ga", 0.1085, 0.5194, 0.547], ["Ga", 0.5801, 0.4394, 0.3294], ["N", 0.6872, 0.0086, 0.5564], ["Ga", 0.5027, 0.6099, 0.7983], ["Y", 0.0932, 0.3999, 0.4394], ["O", 0.9161, 0.9832, 0.6185], ["O", 0.3143, 0.0283, 0.6852], ["Ga", 0.2997, 0.2843, 0.8547], ["O", 0.1354, 0.6349, 0.4294], ["Y", 0.8619, 0.5108, 0.4141], ["N", 0.2829, 0.6281, 0.8948], ["Ga", 0.3452, 0.4306, 0.6439], ["Ga", 0.2384, 0.784, 0.4766], ["O", 0.2881, 0.3876, 0.4146], ["O", 0.7683, 0.0226, 0.7445], ["O", 0.9535, 0.1848, 0.4557], ["O", 0.1409, 0.9418, 0.8074], ["N", 0.9309, 0.6334, 0.8041], ["N", 0.7242, 0.4387, 0.6745], ["Ga", 0.7266, 0.8054, 0.4274], ["Y", 0.3203, 0.1045, 0.7627], ["N", 0.4506, 0.499, 0.3249], ["O", 0.056, 0.0119, 0.8923], ["O", 0.3629, 0.8563, 0.6216], ["Y", 0.2611, 0.6599, 0.718], ["Ga", 0.4485, 0.8677, 0.7946], ["O", 0.7008, 0.5998, 0.2826], ["O", 0.6225, 0.8427, 0.6467], ["Ga", 0.2769, 0.2201, 0.4189], ["Ga", 0.0247, 0.0249, 0.8196], ["O", 0.0189, 0.5471, 0.706], ["O", 0.6804, 0.4059, 0.2201], ["O", 0.1128, 0.0621, 0.677], ["Ga", 0.5031, 0.8703, 0.4019], ["N", 0.5562, 0.6387, 0.4493], ["Ga", 0.2604, 0.4331, 0.3052], ["O", 0.3315, 0.5866, 0.6512], ["Ga", 0.8011, 0.134, 0.4123], ["Ga", 0.8682, 0.7475, 0.3149], ["Ga", 0.7392, 0.1521, 0.6017], ["Ga", 0.4444, 0.1114, 0.3358], ["Ga", 0.5318, 0.1921, 0.4563], ["O", 0.8945, 0.8907, 0.4649], ["O", 0.4548, 0.8476, 0.7209], ["N", 0.0081, 0.7504, 0.6159], ["N", 0.8508, 0.1176, 0.3374], ["N", 0.5615, 0.7945, 0.8159], ["Ga", 0.6311, 0.9601, 0.6991], ["Ga", 0.212, 0.9971, 0.883], ["N", 0.2346, 0.4812, 0.5116], ["Ga", 0.7416, 0.9192, 0.8062], ["Ga", 0.1464, 0.8912, 0.2932], ["O", 0.5336, 0.5001, 0.6328], ["Ga", 0.4143, 0.6496, 0.4962], ["O", 0.146, 0.4672, 0.3522], ["Y", 0.9271, 0.7654, 0.5266], ["O", 0.5868, 0.2838, 0.3119], ["Ga", 0.2728, 0.1346, 0.6331], ["N", 0.6396, 0.5697, 0.7684], ["O", 0.8856, 0.7402, 0.7005], ["O", 0.142, 0.8742, 0.484], ["O", 0.462, 0.2059, 0.6179], ["O", 0.3085, 0.5747, 0.2586], ["Ga", 0.2256, 0.5695, 0.8274], ["O", 0.491, 0.6825, 0.5611], ["Ga", 0.6746, 0.02, 0.3075], ["Ga", 0.396, 0.8027, 0.3003], ["N", 0.2293, 0.2736, 0.6039], ["O", 0.4247, 0.0756, 0.5039], ["O", 0.0472, 0.434, 0.8107], ["Ga", 0.1884, 0.8145, 0.597], ["Ga", 0.7437, 0.9011, 0.5887], ["Ga", 0.5121, 0.1328, 0.8577], ["Ga", 0.5951, 0.5854, 0.5689], ["O", 0.2933, 0.0559, 0.2974], ["Ga", 0.7362, 0.3233, 0.2659], ["O", 0.0414, 0.5084, 0.6103], ["Ga", 0.6158, 0.5086, 0.4635], ["O", 0.8881, 0.074, 0.8357], ["N", 0.3587, 0.1576, 0.8656], ["N", 0.2063, 0.1709, 0.4891], ["N", 0.9195, 0.4205, 0.2798], ["O", 0.1897, 0.7081, 0.5423], ["O", 0.4613, 0.4452, 0.841], ["Ga", 0.2785, 0.3392, 0.5325], ["O", 0.6566, 0.4837, 0.3918], ["Ga", 0.5977, 0.4116, 0.8139], ["O", 0.4695, 0.0405, 0.7927], ["Ga", 0.2561, 0.0444, 0.514], ["N", 0.2518, 0.7407, 0.799], ["Ga", 0.0441, 0.1711, 0.6446], ["Ga", 0.6267, 0.3659, 0.6115], ["Ga", 0.5757, 0.6914, 0.3107], ["O", 0.2174, 0.9927, 0.5825], ["O", 0.869, 0.8628, 0.7969], ["Ga", 0.9636, 0.3199, 0.3249], ["O", 0.1045, 0.108, 0.3916], ["Ga", 0.3333, 0.8095, 0.8975], ["N", 0.6818, 0.9402, 0.4283], ["O", 0.4766, 0.44, 0.5229], ["O", 0.7269, 0.5147, 0.5663], ["O", 0.6583, 0.3658, 0.4735], ["N", 0.5037, 0.9806, 0.3405], ["Ga", 0.0101, 0.0926, 0.3308], ["N", 0.2038, 0.7487, 0.3076], ["O", 0.0005, 0.9336, 0.3096], ["N", 0.0879, 0.3076, 0.7015], ["Ga", 0.5762, 0.4596, 0.7072], ["O", 0.6776, 0.1354, 0.2517], ["O", 0.5414, 0.2924, 0.75], ["H", 0.2472, 0.5554, 0.23], ["H", 0.5852, 0.3489, 0.2133], ["H", 0.707, 0.5561, 0.2505], ["H", 0.7066, 0.1186, 0.2188], ["H", 0.1291, 0.3203, 0.891], ["H", 0.3487, 0.6023, 0.9099], ["H", 0.6959, 0.3571, 0.886], ["H", 0.0807, 0.1015, 0.9063]]}, "structure_after_r2scan": {"lattice_angstrom": [[11.424, 0.0, 0.0], [-5.712, 9.894, 0.0], [0.0, 0.0, 25.979]], "sites_fractional": [["W", 0.1708, 0.6633, 0.0689], ["Se", 0.8396, 0.3313, 0.0042], ["Se", 0.8391, 0.3336, 0.1327], ["W", 0.3414, 0.0005, 0.0688], ["Se", 0.0065, 0.665, 0.0033], ["Se", 0.0047, 0.6647, 0.133], ["W", 0.1739, 0.1669, 0.069], ["Se", 0.8426, 0.8356, 0.0029], ["Se", 0.8401, 0.8317, 0.1324], ["W", 0.34, 0.4988, 0.0687], ["Se", 0.0067, 0.1661, 0.0048], ["Se", 0.0068, 0.165, 0.1337], ["W", 0.5067, 0.832, 0.0685], ["Se", 0.1708, 0.4958, 0.005], ["Se", 0.1726, 0.4978, 0.1335], ["W", 0.5069, 0.3326, 0.0684], ["Se", 0.1753, 0.0005, 0.0049], ["Se", 0.1729, 0.9983, 0.1328], ["W", 0.6739, 0.6696, 0.0665], ["Se", 0.3415, 0.3328, 0.0047], ["Se", 0.3409, 0.333, 0.1334], ["W", 0.8411, 0.9994, 0.0686], ["Se", 0.5046, 0.6658, 0.0033], ["Se", 0.5082, 0.6661, 0.1324], ["W", 0.6726, 0.1656, 0.0686], ["Se", 0.3384, 0.8307, 0.0056], ["Se", 0.3394, 0.8318, 0.1329], ["W", 0.8408, 0.4999, 0.0678], ["Se", 0.5078, 0.1666, 0.0039], ["Se", 0.5069, 0.1669, 0.1332], ["W", 0.0065, 0.8314, 0.0681], ["Se", 0.6731, 0.4992, 0.0033], ["Se", 0.6744, 0.5057, 0.1294], ["W", 0.0055, 0.3308, 0.0695], ["Se", 0.6738, 0.9994, 0.0042], ["Se", 0.6739, 0.9988, 0.1326], ["Ga", 0.9051, 0.6063, 0.6649], ["O", 0.9528, 0.4575, 0.4993], ["Ga", 0.9838, 0.8876, 0.6541], ["O", 0.5779, 0.8228, 0.28], ["O", 0.8232, 0.3164, 0.7513], ["Ga", 0.8315, 0.702, 0.7699], ["O", 0.1931, 0.2943, 0.9063], ["O", 0.1093, 0.2646, 0.2985], ["O", 0.9266, 0.6387, 0.3447], ["Ga", 0.9377, 0.4903, 0.7762], ["N", 0.1766, 0.2059, 0.7946], ["Ga", 0.0203, 0.0709, 0.4578], ["O", 0.7389, 0.7652, 0.3554], ["Ga", 0.2381, 0.356, 0.7485], ["O", 0.6475, 0.133, 0.4452], ["N", 0.6627, 0.3135, 0.8497], ["O", 0.3782, 0.3653, 0.7048], ["Ga", 0.1077, 0.7653, 0.8196], ["O", 0.9125, 0.2294, 0.6268], ["Ga", 0.4331, 0.559, 0.3938], ["Ga", 0.6755, 0.2734, 0.7122], ["O", 0.7464, 0.7581, 0.5609], ["N", 0.3932, 0.6926, 0.3674], ["N", 0.6323, 0.1171, 0.6676], ["Ga", 0.207, 0.6512, 0.3672], ["Ga", 0.0124, 0.397, 0.6632], ["N", 0.3216, 0.5372, 0.773], ["Ga", 0.7887, 0.4169, 0.5268], ["O", 0.1758, 0.8243, 0.8914], ["O", 0.4267, 0.215, 0.3928], ["Ga", 0.0114, 0.6045, 0.2855], ["N", 0.4175, 0.8219, 0.4704], ["Ga", 0.4495, 0.753, 0.6184], ["O", 0.8903, 0.3344, 0.3921], ["O", 0.8129, 0.6241, 0.4696], ["Ga", 0.4527, 0.0456, 0.646], ["O", 0.7133, 0.289, 0.576], ["O", 0.0033, 0.7466, 0.2535], ["Y", 0.942, 0.2233, 0.7748], ["Ga", 0.604, 0.9801, 0.4916], ["O", 0.4767, 0.9819, 0.8973], ["Ga", 0.1096, 0.5225, 0.5459], ["Ga", 0.5375, 0.3859, 0.3433], ["N", 0.687, 0.0137, 0.555], ["Ga", 0.5038, 0.6124, 0.7983], ["Y", 0.0888, 0.3995, 0.4392], ["O", 0.9165, 0.9858, 0.6165], ["O", 0.3158, 0.0335, 0.685], ["Ga", 0.3003, 0.2855, 0.8546], ["O", 0.1254, 0.6352, 0.4293], ["Y", 0.8644, 0.5144, 0.413], ["N", 0.2856, 0.6311, 0.8955], ["Ga", 0.3459, 0.4326, 0.6435], ["Ga", 0.235, 0.7859, 0.476], ["O", 0.2851, 0.3911, 0.4123], ["O", 0.7681, 0.0242, 0.7437], ["O", 0.9519, 0.1852, 0.454], ["O", 0.1405, 0.9425, 0.8073], ["N", 0.931, 0.6344, 0.8036], ["N", 0.7232, 0.4417, 0.6746], ["Ga", 0.7291, 0.8059, 0.4267], ["Y", 0.3217, 0.1059, 0.7632], ["N", 0.453, 0.4915, 0.3258], ["O", 0.0579, 0.0138, 0.8926], ["O", 0.3643, 0.8612, 0.6192], ["Y", 0.2586, 0.6551, 0.7184], ["Ga", 0.4471, 0.8671, 0.7931], ["O", 0.7236, 0.6571, 0.268], ["O", 0.6234, 0.8473, 0.6454], ["Ga", 0.2731, 0.2245, 0.4182], ["Ga", 0.0248, 0.0269, 0.8199], ["O", 0.0175, 0.5487, 0.7051], ["O", 0.68, 0.4173, 0.2272], ["O", 0.1124, 0.0648, 0.6755], ["Ga", 0.4997, 0.8641, 0.4014], ["N", 0.5566, 0.641, 0.4492], ["Ga", 0.2613, 0.4323, 0.3083], ["O", 0.335, 0.5897, 0.6511], ["Ga", 0.7987, 0.1325, 0.4109], ["Ga", 0.8748, 0.7519, 0.3118], ["Ga", 0.7374, 0.1545, 0.6019], ["Ga", 0.4445, 0.094, 0.3313], ["Ga", 0.5355, 0.2014, 0.4521], ["O", 0.8941, 0.8937, 0.4662], ["O", 0.4527, 0.8458, 0.7193], ["N", 0.0075, 0.7532, 0.6162], ["N", 0.8511, 0.1139, 0.3365], ["N", 0.5618, 0.7973, 0.8156], ["Ga", 0.6298, 0.9619, 0.6988], ["Ga", 0.2123, 0.9976, 0.8815], ["N", 0.2349, 0.4844, 0.51], ["Ga", 0.742, 0.9217, 0.8058], ["Ga", 0.1504, 0.8853, 0.2892], ["O", 0.5335, 0.4986, 0.6302], ["Ga", 0.4143, 0.653, 0.4954], ["O", 0.1404, 0.4651, 0.3518], ["Y", 0.9255, 0.7658, 0.5271], ["O", 0.5869, 0.2685, 0.3132], ["Ga", 0.2729, 0.1371, 0.632], ["N", 0.6409, 0.5717, 0.7691], ["O", 0.8841, 0.744, 0.7006], ["O", 0.1399, 0.8776, 0.4824], ["O", 0.4618, 0.2087, 0.6162], ["O", 0.3174, 0.5806, 0.2623], ["Ga", 0.2267, 0.5711, 0.8279], ["O", 0.4884, 0.6846, 0.5606], ["Ga", 0.6741, 0.0083, 0.3067], ["Ga", 0.3945, 0.7781, 0.3], ["N", 0.2293, 0.2766, 0.6031], ["O", 0.4208, 0.0827, 0.4969], ["O", 0.049, 0.4368, 0.809], ["Ga", 0.1875, 0.8166, 0.597], ["Ga", 0.7441, 0.9059, 0.5874], ["Ga", 0.5125, 0.134, 0.8585], ["Ga", 0.5936, 0.5893, 0.5678], ["O", 0.2959, 0.0506, 0.2944], ["Ga", 0.7354, 0.3208, 0.2657], ["O", 0.0469, 0.5101, 0.6096], ["Ga", 0.619, 0.5135, 0.464], ["O", 0.8891, 0.077, 0.8355], ["N", 0.3592, 0.1588, 0.8649], ["N", 0.2055, 0.1753, 0.488], ["N", 0.9201, 0.4156, 0.277], ["O", 0.1831, 0.7099, 0.5411], ["O", 0.4609, 0.4459, 0.8403], ["Ga", 0.2789, 0.3431, 0.532], ["O", 0.6569, 0.4849, 0.3921], ["Ga", 0.5986, 0.4131, 0.8145], ["O", 0.468, 0.0395, 0.7934], ["Ga", 0.2538, 0.0473, 0.5125], ["N", 0.252, 0.741, 0.7985], ["Ga", 0.0449, 0.1751, 0.644], ["Ga", 0.625, 0.3726, 0.6114], ["Ga", 0.5953, 0.6772, 0.3056], ["O", 0.2187, 0.9956, 0.581], ["O", 0.8688, 0.8647, 0.7974], ["Ga", 0.9614, 0.3161, 0.3237], ["O", 0.1038, 0.1061, 0.3909], ["Ga", 0.3351, 0.8121, 0.8974], ["N", 0.6799, 0.9389, 0.4279], ["O", 0.4778, 0.4423, 0.5215], ["O", 0.7298, 0.52, 0.5645], ["O", 0.6633, 0.3705, 0.4726], ["N", 0.502, 0.9667, 0.3389], ["Ga", 0.0113, 0.0898, 0.3295], ["N", 0.2044, 0.7435, 0.3062], ["O", 0.009, 0.9346, 0.308], ["N", 0.0912, 0.3127, 0.7007], ["Ga", 0.5765, 0.4596, 0.7087], ["O", 0.677, 0.1313, 0.2526], ["O", 0.541, 0.2929, 0.7501], ["H", 0.2598, 0.565, 0.2327], ["H", 0.5857, 0.3634, 0.2182], ["H", 0.7013, 0.5739, 0.2468], ["H", 0.6993, 0.1131, 0.2186], ["H", 0.1307, 0.3212, 0.8934], ["H", 0.3553, 0.6082, 0.909], ["H", 0.708, 0.3583, 0.8836], ["H", 0.0832, 0.103, 0.9072]]}, "definitions": "The barrier for holes is the channel's valence edge less the insulator's, and that for electrons is the insulator's conduction edge less the channel's. By our own rule, the glass's valence edge passes over one filled level for every 20 anions, which in oxides usually puts it 0.2 to 0.7 eV under the highest, and with nitrogen can put it further. Its conduction edge passes over up to as many empty levels that are spread over fewer than ten atoms.", "run_times": ["r²SCAN and HSE06 on the channel in our DFT code, 2 runs (3 to 12 atoms): 24 to 45 s each on 16 vCPUs (AMD EPYC, Intel Xeon).", "melt, quench and vibrations of the glass with PET-MAD, 6 runs (122 atoms): 3,070 to 3,179 s each on 4 vCPUs (AMD EPYC).", "r²SCAN relaxation of the glass in our DFT code, 6 runs (122 atoms): 393 to 597 s each on 16 vCPUs (AMD EPYC).", "levels of the glass in our DFT code, once with HSE06 and twice with dielectric-dependent PBE0, 6 runs (122 atoms): 424 to 635 s each on 16 vCPUs (AMD EPYC).", "melt and quench of the film with PET-MAD, 16 runs (159 atoms): 1,515 to 3,329 s each on 4 vCPUs (AMD EPYC, Intel Xeon).", "relaxation of the sheet on the film with PET-MAD and D3, 16 runs (195 atoms): 482 to 819 s each on 4 vCPUs (AMD EPYC, Intel Xeon).", "r²SCAN+rVV10 relaxation of the stack in our DFT code, 16 runs (195 atoms): 88 to 171 s each on 16 vCPUs (AMD EPYC, Intel Xeon)."]}